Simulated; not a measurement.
{"material": "amorphous In₅₄Sn₄₆ oxide", "family": "amorphous oxide semiconductors", "design": {"base": "In", "second": "Sn", "second_percent": 46, "third": null, "third_percent": 0, "fourth": null, "fourth_percent": 0}, "nominal_atomic_percent": {"In": 19.78, "O": 63.37, "Sn": 16.85}, "method": "The learned potential PET-MAD-S 1.6 cooled 6 melts of about 101 atoms (starting temperature 3500 to 4000 K) at 77 to 250 K/ps, with its pressure corrected to DFT's, to 45% of their starting temperature, and then to 300 K in a few ps. r²SCAN+rVV10 then relaxed each glass's atoms and volume at 0 K. Springs kept the hot anions from pairing. So fast a quench leaves more disorder than a real glass has, and the composition may really crystallise or unmix. VASP then calculated the cells in r²SCAN+rVV10 at one k-point, without spin. A cell counts as relaxed if no force is over 0.15 eV/Å. A learned potential proposes how the ions follow a strain or a field, and directions in which it slides are pinned. That can leave one cell's modulus a fifth too high. The moduli are Voigt's averages, an upper bound. Neighbours are counted within 1.32 times the cation's usual distance to its three nearest anions, and their means are over the cations. The mean bond length averages each kind of bond's median. The formation energy is from the elements' crystals and molecules, whose runs had their own cutoff and k-meshes, with no correction. The electrons' responses are plain r²SCAN's. ε∞ is from our DFT code, by perturbation theory on a 3×3×3 mesh, with the cells as VASP had relaxed them. The ions' part of κ is VASP's, with Born charges from a finite field at one k-point. The spectrum is VASP's, of independent electrons on a 3×3×3 mesh, with the empty bands raised by HSE06's shift. Tauc's line is fitted where α is 30,000 to 200,000 per cm, and no gap is given where it ends well below the cells' lowest transitions. The index is at 633 nm, from our DFT code's ε∞, with that spectrum's dispersion.", "check_against_measurements": {"summary": "Against measurements on dense films and bulk glasses of oxides and oxynitrides, this method's mean error, and its root-mean-square error in a change, were: density 1% low and 5% (45 cases); Young's modulus 18% low and 21% (29 cases); index 1% high and 3% (34 cases); dielectric constant κ 3% low and 37% (76 cases); Tauc gap 13% low and 23% (31 cases, and 1 with no value). Over amorphous materials of all sorts, they were 1% high and 2% for 50 bond lengths, and 1% high and 13% for 53 coordination numbers. No formation energy or thermal conductivity was compared. Those cases had ε∞ from VASP's finite field at one k-point, so the index and κ with our DFT code's ε∞ haven't been compared with measurements.", "properties": {"density": {"bar": "met", "least_change_taken_as_resolved": "12%"}, "Young's modulus": {"bar": "missed, with an error in a change of 21% (23% among films), against a bar of 11% and 64% for predicting no change", "least_change_taken_as_resolved": "26%"}, "refractive index": {"bar": "missed, with an error in a change of 4.1% among films, against a bar of 3.5% and 19% for predicting no change", "least_change_taken_as_resolved": "7%"}, "dielectric constant κ": {"bar": "missed, with an error in a change of 37% (45% among films), against a bar of 15% and 90% for predicting no change", "least_change_taken_as_resolved": "57%"}, "mean bond length": {"bar": "missed, with an error in a change of 2.7% among films, against a bar of 2% and 22% for predicting no change", "least_change_taken_as_resolved": "4%"}, "mean coordination number": {"bar": "missed, with an error in a change of 13% (15% among films), against a bar of 10% and 69% for predicting no change", "least_change_taken_as_resolved": "17%"}}}, "density_g_per_cm3": {"mean": 6.731, "standard_error": 0.041, "cells": 6}, "youngs_modulus_gpa": {"mean": 115.097, "standard_error": 4.259, "cells": 6}, "refractive_index": {"mean": 2.169, "standard_error": 0.013, "cells": 4}, "static_dielectric_constant": {"mean": 16.664, "standard_error": 0.484, "cells": 4}, "mean_coordination": {"mean": 5.793, "standard_error": 0.031, "cells": 6}, "mean_bond_length_angstrom": {"mean": 2.119, "standard_error": 0.002, "cells": 6}, "formation_energy_ev_per_atom": {"mean": -1.772, "standard_error": 0.005, "cells": 6}, "reuss_lower_bound_on_youngs_modulus_gpa": 103.321, "neighbours": {"In": {"O": {"number": 5.8, "median_distance_angstrom": 2.165}}, "O": {"In": {"number": 1.812, "median_distance_angstrom": 2.165}, "Sn": {"number": 1.536, "median_distance_angstrom": 2.063}}, "Sn": {"O": {"number": 5.784, "median_distance_angstrom": 2.063}}}, "notes_on_the_results": {"remarks": ["1 of the 6 melts showed Bragg peaks at first, and ended amorphous only when cooled again, faster.", "HSE06's highest filled and lowest empty levels at Γ, which may be a defect's, lie 2.05, 2.10, 2.10, 2.38 eV apart in the cells. It puts the six levels on each side of the gap 1.09 eV further apart, on average, than r²SCAN does.", "No Tauc gap is given, since the fitted line ends below the cells' lowest transitions.", "The cells' own indices are 2.191, 2.171, 2.184, 2.131, and those cells' mean density is 6.746 g/cm³."]}, "run_times": ["melt and quench on the learned potential PET-MAD-S 1.6, 6 runs (101 atoms): 7,774 to 11,897 s each on 4 vCPUs (Intel Xeon).", "r²SCAN response to a field in our DFT code, 4 runs (101 atoms): 29 to 35 s each on one H100."]}